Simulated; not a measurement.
{"formula": "RhSn2", "space_group": "I4/mcm", "property": "an error bar on a formation energy", "method": {"name": "BEEF-vdW's ensemble, starting from the crystal as relaxed in r²SCAN", "program": "VASP 6.6.1", "settings": {"compare": "elements"}, "run_in": "BEEF-vdW", "as_run": ["Energies in BEEF-vdW, by VASP. Each spread is one standard deviation over its ensemble of functionals, with the structures and densities held.", "The crystal was relaxed again in BEEF-vdW, without spin, as its ground state had no moments, and its volume grew by 4.7%."], "by_quantity": ["formation energy: BEEF-vdW, with its ensemble's spread"], "in_general": "The crystal, its elements and competing phases are relaxed in BEEF-vdW, which has an ensemble of variants (Wellendorff et al., 2012). All variants are GGAs with the same dispersion, so their spread misses shared errors. Of our 124 nonmagnetic compounds, 65% had a measured enthalpy within one spread. BEEF-vdW's formation enthalpies averaged 0.18 eV per atom too shallow for insulators, 0.12 for carbides, nitrides and borides, and about right for intermetallics. VASP gives the energies, their parts, forces and stresses, and ASE makes the ensemble's members from the parts. Our own scripts step the structures to their minima, take differences between phases, and work out the members' spread and shares."}, "notes": ["Energies in BEEF-vdW, by VASP. Each spread is one standard deviation over its ensemble of functionals, with the structures and densities held.", "It wasn't set against any competing phase."], "values": {"formation_energy_in_BEEF-vdW_in_eV_per_atom": -0.359, "spread_of_the_formation_energy_over_BEEF-vdW's_ensemble_in_eV_per_atom": 0.152}, "structure": {"cell": {"a": 6.435, "c": 5.71}, "sites": [["Rh", "4a", 0, 0, 0.25], ["Sn", "8h", 0.1623, 0.6623, 0]], "relaxed_in": "r²SCAN", "starting_structure": "a measured one from the Crystallography Open Database"}, "notes_on_the_results": {"notes": ["The crystal was relaxed again in BEEF-vdW, without spin, as its ground state had no moments, and its volume grew by 4.7%.", "Formation energy: −0.359 eV per atom, with a spread of 0.152, from fcc Rh (space group Fm-3m) and grey Sn (space group Fd-3m)."], "on_the_method": {"uncertainty_of_the_calculation": {"formation energy": "0.15 eV per atom"}}}, "run_times": {"this_calculation": ["VASP, BEEF-vdW single point, 2 runs (6 atoms): 19 s (45 k-points, light settings) and 64 s (360 k-points) on 16 vCPUs (AMD EPYC).", "The learned potential PET-OMat, finite-difference Hessian to precondition DFT's relaxation, 2 runs (6 atoms): 9 s each on 4 vCPUs.", "VASP, BEEF-vdW relaxation, 2 runs (6 atoms): 2.3 min (360 k-points, 3 steps) and 2.5 min (192 k-points, 4 steps) on 16 vCPUs (AMD EPYC).", "VASP, BEEF-vdW single point with its error ensemble, 3 runs: from 28 s (1 atom, 20×20×20 k-mesh) to 62 s (6 atoms, 360 k-points) on 16 vCPUs (AMD EPYC), summing to 2.0 min.", "Together these used 2.2 vCPU-hours."]}}